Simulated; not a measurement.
{"formula": "ScNiAuIn", "space_group": "F-43m", "property": "optical response and colour of a metal", "method": {"name": "r²SCAN", "program": "dft", "known_error": "In our tests on 21 metals, its reflectance near 633 nm missed the measured one by 4 percentage points in the median, but by 19 to 28 in copper, TiN and AuAl₂, and in an earlier test by 38 in VN."}, "notes": ["The spectrum is that of independent particles, without local fields or spin–orbit coupling. The free electrons' damping isn't calculated, but taken as 0.1 eV. The transitions between bands are smeared by 0.1 eV, and their lifetimes, which would smooth peaks and dips, are left out.", "A reflectance is a flat surface's at normal incidence, and the colour is that of its mirror reflection in daylight. They and ε are means over polarisations. The film is free-standing and has that mean ε, and the sunlight is AM1.5G. The sphere is far smaller than the wavelength, and a value for a range is a mean over photon energy. The dip is the lowest clear local minimum from 390 to 750 nm, and its place is only rough.", "r²SCAN puts the filled d bands of Au too high, so any transitions from them begin too low, in a true metal by some tenths of an eV.", "The lowest plasmon is taken as the first energy at which ε₁ rises through zero with an ε₂ under 2, or under 5 if that zero is sharp. The strongest peak of energy loss can lie far higher. Over 8 eV ε₁ often grazes zero, so the plasmon can be many eV wide, and another zero could have counted. Its energy hasn't been tested against measurement."], "values": {"unscreened_plasma_energy_of_free_electrons_eV": 5.45, "lowest_plasmon_eV": 12.68, "interband_onset_eV": null, "reflectance_percent": {"450 nm": 39, "550 nm": 45, "633 nm": 54, "650 nm": 56}, "permittivity_at_633_nm": {"ε1": -4.6, "ε2": 11}, "dip_in_reflectance": {"wavelength_nm": 460, "reflectance_percent": 39}, "interband_ε2": {"0.5 eV": 75, "0.75 eV": 31, "1 eV": 32, "1.25 eV": 18, "1.5 eV": 14, "2 eV": 10, "3 eV": 12, "5 eV": 8.1}, "plasmonic_quality_−ε1/ε2_at_633_nm": 0.43, "colour_CIELAB": {"L*": 73, "a*": 4, "b*": 7, "C*": 8}, "sunlight_absorbed_by_an_opaque_piece_percent": 39, "daylight_through_a_10_nm_film_percent": 39, "absorption_of_a_small_sphere_in_water_um2_per_um3": {"400 to 700 nm": 21, "700 to 1350 nm": 6.2}, "mean_interband_ε2_from_800_to_2500_nm": 30}, "structure": {"cell": {"a": 6.503}, "sites": [["Sc", "4a", 0, 0, 0], ["Ni", "4c", 0.25, 0.25, 0.25], ["Au", "4d", 0.75, 0.75, 0.75], ["In", "4b", 0.5, 0.5, 0.5]], "relaxed_in": "r²SCAN", "starting_structure": "a calculated one from the Alexandria database"}, "ground_state": {"method": "r²SCAN", "program": "dft", "energy_above_hull_meV_per_atom": 101, "magnetic_order": "none"}, "notes_on_the_results": {"notes": ["The mean ε₁ first rises through zero at 2.47 eV, but with an ε₂ of 10 that is too damped to count as a plasmon. The lowest zero that is sharp, or has little loss, is the plasmon at 12.68 eV.", "Up to 8 eV, the mean ε₂ of the transitions between bands has local peaks of 13 at 3.8 eV and 8.1 at 6.4 eV. It is already over 1 at 0.3 eV, the lowest energy that is looked at, so no onset is given. A clear window, in which it stays under 1 just above the plasmon, is looked for only where the plasmon lies under 5 eV.", "The absorption of a small sphere of it in water has no strong, clear peak between 0.5 and 5 eV, but rises to 65 μm² per μm³ by 5 eV. The sphere's plasmon needs ε₁ near −3.5 and a small ε₂."]}, "run_times": {"this_property": ["r²SCAN single point with independent-particle optics (4 atoms, 1,024 k-points, 64 bands, k·p interpolation between the k-points): 29 s on 4 vCPUs (Intel Xeon)."]}}